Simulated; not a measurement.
{"formula": "YPS4", "space_group": "P2_1/c", "property": "orbital make-up of the electronic states", "method": {"name": "r²SCAN+rVV10, with Löwdin's projections of the states", "program": "our DFT code", "known_error": "In our tests on 61 crystals, our DFT code and VASP agreed within 0.05 eV on a centre and 1 point on a share nine times in ten, but another choice of orbitals often changes a share by 10 to 60% of itself, and typically moves a centre by 0.1 eV, or by 0.3 for an early metal's d and 0.7 for a metal's p."}, "notes": ["Our DFT code projects the states on free atoms' orbitals, made orthogonal by Löwdin's method, and our own script averages over energy, so counts and shares are approximate.", "A shell's centre is the mean energy of the middle 80% of its filled states, over all its element's atoms, and its marks are the means around their 10% and 90% points. Its count includes its share of the bonds, so a formally empty shell has one too.", "Energies are from the valence-band top, and states are counted down to −17 eV. A shell may have gaps between its marks, so its centre is a mean and needn't be a level. Weight in a distant band can pull a mark far out, and the centre too.", "The shares of the highest filled and the lowest empty state are means over any states that are degenerate with them. Those within 0.3 eV can differ, since a flatter band nearby can outweigh that state.", "The rest of the states lies in shells that aren't named, such as most elements' outer s, or in no orbital, as between the atoms. Most metals' empty p shells aren't projected on, so their neighbours' counts and shares take in part of that weight.", "The d shell of Y is wide enough to take in part of the neighbours' states, so its weight in the filled states can be too high.", "The remaining notes are on the crystal's structure and ground state.", "The gap in r²SCAN+rVV10 is typically 20 to 30% too narrow, by our tests."], "caution": "The crystal's structure or ground state is in some doubt; see the notes after the results.", "structure": {"cell": {"a": 8.265, "b": 6.468, "c": 12.674, "beta": 122.96}, "sites": [["Y", "4e", 0.063, 0.1798, 0.1662], ["P", "4e", 0.205, 0.2274, 0.4668], ["S", "4e", 0.0811, 0.7388, 0.5903], ["S", "4e", 0.2391, 0.5425, 0.8949], ["S", "4e", 0.2568, 0.0507, 0.8727], ["S", "4e", 0.3775, 0.2474, 0.6541]], "relaxed_in": "r²SCAN+rVV10", "starting_structure": "a calculated one from the Open Quantum Materials Database"}, "values": {"filled_shells": {"Y 4d": {"electrons_per_atom": 1.7, "centre_eV": null, "lower_mark_eV": null, "upper_mark_eV": -0.8}, "P 3p": {"electrons_per_atom": 2.8, "centre_eV": null, "lower_mark_eV": null, "upper_mark_eV": -4.2}, "S 3p": {"electrons_per_atom": 4.5, "centre_eV": -2.22, "lower_mark_eV": -5.5, "upper_mark_eV": -0.5}}, "shares_within_0.3_eV_of_the_valence_band_top_percent": {"S 3p": 94, "Y 4d": 3, "P 3p": 1, "the rest": 3}, "shares_within_0.3_eV_of_the_conduction_band_bottom_percent": {"Y 4d": 45, "S 3p": 25, "P 3p": 1, "the rest": 28}, "shares_of_the_highest_filled_state_percent": {"S 3p": 95, "Y 4d": 2, "P 3p": 1, "the rest": 2}, "shares_of_the_lowest_empty_state_percent": {"Y 4d": 39, "S 3p": 28, "the rest": 34}}, "ground_state": {"method": "r²SCAN+rVV10", "program": "our DFT code", "energy_above_hull_meV_per_atom": 11, "magnetic_order": "none"}, "notes_on_the_results": {"notes": ["Part of Y 4d lies far down, among the s bands, which pull its lower mark down to −12.0 eV, and can pull its centre too, which comes out at −3.33 eV, so neither is given as a value.", "Part of P 3p lies far down, among the s bands, which pull its lower mark down to −12.7 eV, and can pull its centre too, which comes out at −7.56 eV, so neither is given as a value.", "The remaining notes are on the crystal's structure and ground state.", "The crystal lies 11 meV per atom above another structure of this formula, a measured one (COD 1536859) in space group I4_1/acd."]}, "run_times": {"this_property": ["Our DFT code, r²SCAN+rVV10 single point with density of states (24 atoms, 36 k-points, 378-point k-mesh for the density of states): 52 s on 16 vCPUs (AMD EPYC)."]}}